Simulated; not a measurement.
{"formula": "LiScTiO4", "space_group": "Imma", "property": "refractive index and optical absorption", "method": {"name": "r²SCAN by independent particles, moved to HSE06's gap, without excitons, local fields, phonons or spin–orbit coupling", "program": "dft", "known_error": "In our tests on 54 crystals with direct gaps over 1.2 eV, it missed the refractive index measured below the gap by 3% on average, while Abbe numbers were about a quarter too high, and absorption near the edge was often only half the measured."}, "notes": ["The onsets share the error of HSE06's gap. In our tests on 35 oxides of early transition metals to which it gave over 4 eV, HSE06's gap was always wider than the measured one, mostly an edge of absorption, by 1.0 eV on average.", "The remaining notes are on the crystal's structure and ground state.", "The gap in r²SCAN is typically 20 to 30% too narrow, by our tests."], "structure": {"cell": {"a": 5.932, "b": 6.206, "c": 8.589}, "sites": [["Li", "4e", 0, 0.25, 0.613], ["Sc", "4a", 0, 0, 0], ["Ti", "4c", 0.25, 0.25, 0.25], ["O", "8h", 0, 0.0366, 0.2445], ["O", "8i", 0.2336, 0.25, 0.0232]], "relaxed_in": "r²SCAN", "starting_structure": "a calculated one from the Alexandria database"}, "values": {"refractive_index_at_long_wavelengths": 2.02, "electronic_permittivity": 4.09, "refractive_index_at_589_nm": 2.08, "refractive_index_at_589_nm_by_polarisation": {"along a": 2.11, "along b": 2.02, "along c": 2.1}, "birefringence_at_long_wavelengths": 0.074, "birefringence_at_589_nm": 0.087, "abbe_number": 26, "onset_of_direct_absorption_at_1_per_μm_eV": 4.34, "onset_above_band_gap_eV": 0.17, "onset_of_direct_absorption_at_10_per_μm_eV": 4.89, "direct_absorption_at_589_nm_per_μm": 0, "efficiency_of_an_ideal_solar_cell_0.5_μm_thick_by_direct_absorption_percent": 0.0}, "ground_state": {"method": "r²SCAN", "program": "dft", "energy_above_hull_meV_per_atom": 46, "magnetic_order": "none"}, "notes_on_the_results": {"notes": ["Every transition is moved up by 1.18 eV, which makes the least direct gap 4.17 eV, as in HSE06. That is also its band gap.", "The transition across r²SCAN's least direct gap, at Γ, is weak: its Kane energy 2|p|²/m is 0.14 eV, as a mean over polarisations (0.41 along a, 0.00 along b and 0.00 along c). The first transition at that point whose mean Kane energy is 1 eV or more lies 0.79 eV higher.", "Some polarisation reaches 1 per μm at 4.24 eV, and at 4.44 eV all of them do, a spread of 0.19 eV. By axis, it is first reached at 4.24 eV along a, 4.44 eV along b and 4.35 eV along c.", "Up to 11 eV, the mean ε₂, smoothed by 0.1 eV, has peaks of 4.9 at 5.5 eV, 7.7 at 8.5 eV and 6.1 at 10.3 eV."]}, "run_times": {"this_property": ["HSE06 single point with band energies (14 atoms, 4×4×4 k-mesh, bands at 1 k-point): 11 s on 16 vCPUs (Intel Xeon).", "r²SCAN single point with independent-particle optics (14 atoms, 5×5×5 k-mesh, 108 bands, k·p interpolation between the k-points): 62 s on 4 vCPUs (Intel Xeon).", "r²SCAN single point with independent-particle optics (14 atoms, 5×5×5 k-mesh, 1 k-point for the optics, 42 empty bands): 26 s on 4 vCPUs (Intel Xeon).", "Together these used 8.8 vCPU-minutes."]}}